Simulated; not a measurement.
{"formula": "LaZnAl", "space_group": "Imma", "property": "relaxed structure and formation energy", "method": {"name": "r²SCAN", "program": "dft", "known_error": "On alloys and other crystals with few anions or none in our tests, it missed measured formation enthalpies by 0.05 eV per atom and volumes by 1.5% on average. Its competing phases and elements may have used any of our builds. Put on one zero, their energies agreed within 0.13 meV per atom in nine of ten, but about one magnetic run in fifty ended in another state."}, "notes": ["A learned potential took the relaxation's first steps, and DFT finished it. No distortion of lower symmetry was looked for, except any that an order of spins or orbitals brings, so the crystal may be unstable against one.", "The hull is built from a list of measured and predicted phases of these elements, in the same method. Most of those were relaxed by a learned potential and then loosely by DFT, which in a few left the potential's cell as it was.", "The states at the Fermi level are averaged over about 0.1 eV.", "The formation energy is relative to double hcp La, hcp Zn and fcc Al."], "structure": {"cell": {"a": 5.631, "b": 5.726, "c": 8.024}, "sites": [["La", "4e", 0, 0.25, 0.6314], ["Zn", "4c", 0.25, 0.25, 0.25], ["Al", "4a", 0, 0, 0]], "relaxed_in": "r²SCAN", "before_relaxation": {"source": "a calculated one from the Alexandria database", "space_group": "Imma", "cell": {"a": 5.653, "b": 5.753, "c": 8.055}, "sites": [["La", "4e", 0, 0.25, 0.6322], ["Zn", "4c", 0.25, 0.25, 0.25], ["Al", "4a", 0, 0, 0]]}}, "values": {"formation_energy_eV_per_atom": -0.454, "energy_above_hull_meV_per_atom": 27, "cohesive_energy_eV_per_atom": 3.45, "band_gap_eV": 0.0, "states_at_fermi_level_per_eV_per_atom": 0.55, "unenhanced_sommerfeld_coefficient_mJ_per_K2_per_mol_of_atoms": 1.29, "density_g_per_cm3": 5.94, "volume_Å3_per_atom": 21.56, "magnetic_order": "none", "dimensions_of_bonding": 3, "is_polar": false, "nearest_neighbours_Å": {"Zn–Zn": 2.82, "Zn–Al": 2.84, "La–Al": 3.29}, "neighbours": {"La": "6 Al (2 at 3.29 and 4 at 3.33 Å), 6 Zn (4 at 3.33 and 2 at 3.37 Å) and 4 La (2 at 3.40 and 2 at 3.56 Å)", "Zn": "2 Zn at 2.82 Å, 4 Al at 2.84 Å and 6 La (4 at 3.33 and 2 at 3.37 Å) [icosahedron]", "Al": "4 Zn at 2.84 Å, 2 Al at 2.86 Å and 6 La (2 at 3.29 and 4 at 3.33 Å) [icosahedron]"}, "lowest_mixture_of_other_formulas": [{"formula": "La6Zn7Al5", "space_group": "Cm", "share_of_atoms": 0.857, "formation_energy_eV_per_atom": -0.471, "structure_is_from": "our own calculations"}, {"formula": "LaAl2", "space_group": "Fd-3m", "share_of_atoms": 0.143, "formation_energy_eV_per_atom": -0.541, "structure_is_from": "the Materials Project"}], "energy_above_that_mixture_meV_per_atom": 27}, "notes_on_the_results": {"notes": ["Another structure of this formula, one from the Materials Project in space group C2/m, lies 24 meV per atom below the crystal. That structure has a formation energy of −0.478 eV per atom and 23.1 Å³ per atom, and is listed with 6 atoms in its primitive cell. On its own mesh of k-points, that structure's gap is zero in r²SCAN.", "No lower state came from starting with parallel or opposed spins."]}, "run_times": {"relaxation_and_ground_state": ["The learned potential PET-MAD, first guess at the structure, which DFT may not use (6 atoms): 12 s on 4 vCPUs (AMD EPYC).", "r²SCAN single point, 10 runs: from 8 s (6 atoms, 288 k-points, light settings) to 34 s (12 atoms, 144 k-points, spin-polarised, light settings) on 4 vCPUs, summing to 3.1 min.", "r²SCAN single point, 2 runs (12 atoms, spin-polarised, light settings): 14 s (144 k-points) and 17 s (160 k-points) on 16 vCPUs (Intel Xeon).", "r²SCAN relaxation (6 atoms, 300 k-points, 6 steps): 25 s on 4 vCPUs (Intel Xeon).", "r²SCAN relaxation (6 atoms, 9×9×9 k-mesh, 4 steps): 9 s on 16 vCPUs (Intel Xeon).", "r²SCAN single point with band energies (6 atoms, 7×7×7 k-mesh, bands at 244 k-points): 7 s on 16 vCPUs (Intel Xeon).", "Together these used 27 vCPU-minutes."]}}